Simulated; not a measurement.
{"formula": "YF3", "space_group": "P6_3/m", "property": "point defect", "of": {"defect": "La on Y's site"}, "method": {"name": "HSE06 supercell at one k-point, with the atoms held where r²SCAN left them after a search in PBEsol, and corrected for its size", "program": "VASP 6.6.1, with our DFT code for the band gap and the permittivities, and pydefect 0.10.1 for the correction"}, "notes": ["Charges from +2 to −2 were calculated, in a supercell of 72 atoms whose images lie 10.2 Å apart. There, at one mean-value k-point, away from Γ, VASP relaxed 16 defect structures with PBEsol, and then, with r²SCAN, the best at each charge that the defect held. A relaxation stops, often at its first step in the second functional, once it is predicted to gain under 4 meV more in the first or 8 meV in the second, and that gain is counted. One that runs out of steps may have up to 50 meV left. The size correction (after Kumagai and Oba) uses a static permittivity of 6.4 to 9.0 by axis.", "Where La has a partly filled d or f shell, its levels are less sure, since its structures and spins come from semilocal functionals, and a hybrid too can misplace such a shell.", "An electron that might trap itself beside it wasn't sought. Only the nearest neighbours are listed, so longer bonds may be left out.", "The remaining notes are on the crystal's structure and ground state.", "The gap of a halide in r²SCAN is typically 25 to 35% too narrow, by our tests."], "caution": "Some of these results are doubtful; see the notes after them.", "structure": {"cell": {"a": 5.872, "c": 3.576}, "sites": [["Y", "2c", "1/3", "2/3", 0.25], ["F", "6h", 0.4053, 0.0855, 0.25]], "relaxed_in": "r²SCAN", "starting_structure": "a calculated one from the Open Quantum Materials Database"}, "values": {"host_band_gap_eV": 10.43, "stable_charges": null, "transition_levels": [{"charges": "+1/0", "above_valence_band_eV": null, "below_conduction_band_eV": null}, {"charges": "0/-1", "above_valence_band_eV": 10.08, "below_conduction_band_eV": 0.35}]}, "ground_state": {"method": "r²SCAN", "program": "our DFT code", "energy_above_hull_meV_per_atom": 18, "magnetic_order": "none"}, "notes_on_the_results": {"notes": ["VASP then ran HSE06 on three of the defect's structures and on the perfect cell, with the atoms held. Those are the states that were stable in r²SCAN or might become so, with any other spin that lay lowest in PBEsol but that neither of the two could hold, and the hybrid hasn't tested any other charge. The valence-band top is the perfect cell's highest level, moved by r²SCAN's step from its k-point to the true top, and the gap of 10.4 eV is HSE06's by our DFT code.", "The study in r²SCAN has these doubts. A hole traps itself beside it by 1.90 eV, and in the perfect crystal by 1.77 eV, so the defect hardly binds it, and the energy and levels at a charge of +1 aren't counted. The hybrid ran only on its structures, so a level beside a charge of +1 isn't settled here either.", "As the Fermi level rises through the gap, the defect's charge seems to go from +1 to 0, then −1. (+1/0) isn't settled, and came out 0.62 eV above the valence-band top and 9.82 eV below the conduction-band bottom. (0/−1) lies 10.08 eV above the valence-band top and 0.35 eV below the conduction-band bottom.", "Counting from the valence-band top, the study from r²SCAN's energies, in the same gap, has (+1/0) at 1.90 eV; (0/−1) at 9.83 eV. That study's energy at a charge of +1 isn't plain r²SCAN's, whose self-interaction tends to spread a carrier. The trapped hole's energy is taken from its orbital, as calculated in the same structure without that carrier. Not all of that study's levels are settled.", "At a charge of 0, it has 9 F at 2.38 to 2.43 Å, where Y had 9 F at 2.28 to 2.33 Å. At a charge of −1, with one unpaired electron and 90% of the atoms' spin on one Y and one La, it has 9 F at 2.44 to 2.56 Å, where Y had 9 F at 2.28 to 2.33 Å. At a charge of +1, with one unpaired electron and 96% of the atoms' spin on two F, it has 9 F at 2.37 to 2.71 Å, where Y had 9 F at 2.28 to 2.33 Å.", "With self-interaction taken out, the study in r²SCAN traps a hole 1.90 eV from the valence-band top, at a charge of +1. Methods can differ by half an eV or more on such a carrier, even on one structure.", "In the study in r²SCAN, the last electron at a charge of −1 is bound hardly more deeply, if at all, than one that traps itself in the perfect crystal, which gains 0.99 eV with its self-interaction avoided. So it may belong or pass to the host, and that charge may not be stable. HSE06 often makes so wide a gap too narrow, by a few tenths of an eV or, in the widest, by over 2 eV, so levels may lie further from one edge or both than is given, and one just inside the true gap may be missed.", "The remaining notes are on the crystal's structure and ground state.", "The crystal lies 18 meV per atom above another structure of this formula, a measured one (COD 4124705) in space group Pnma."], "on_the_method": {"known_error": "This sort of defect wasn't checked systematically, but donors' levels deeper than 0.1 eV were 0.3 eV from measured ones on average, and anion vacancies' 0.5 eV."}}, "run_times": {"this_property": ["Our DFT code, r²SCAN single point (8 atoms, 112 k-points): 5 s on 4 vCPUs (AMD EPYC).", "Our DFT code, HSE06 single point with band energies (8 atoms, 96 k-points, bands at 1 k-point): 14 s on 16 vCPUs (AMD EPYC).", "Our DFT code, r²SCAN single point with band energies (8 atoms, 200 k-points, bands at 4 k-points): 6 s on 4 vCPUs (AMD EPYC).", "Our DFT code, r²SCAN DFPT Γ-point phonons, permittivity and Born charges with their ground state (8 atoms, 112 k-points, further k-points of its own for the field's response): 13 s on 16 vCPUs (AMD EPYC).", "pydefect, finite-size charge corrections, 22 runs: 2 to 5 s each on 4 vCPUs, summing to 66 s.", "Its runs, timed or not, include those on the perfect crystal, and the semilocal search for the defect's structures."]}}